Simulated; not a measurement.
{"series": "Core levels of the products of the adsorption of the chlorosilanes on dried amorphous SiO₂, with strained, exposed Si and 1.4 free OH per nm²", "what_changes": "the number of Cl", "about": "These values are gathered from the members' own records, and the series may have further members that aren't given here. A pair of members is compared in the methods that have both. The methods disagree on it if two put it in opposite orders, each by more than any stated margin, and it's otherwise too close to tell if one is within that margin. Signs are counted likewise. A percentage is null where the mean size is within the margin. Agreement between methods doesn't show that they're right.", "quantities": [{"quantity": "Si 2p3/2 binding energy from the clean face's vacuum level, in eV", "methods_and_checks": ["Plane-wave PAW DFT in VASP 6.6.1, as the difference of total energies with and without a core hole, corrected on a surface for the hole's periodic images. Each functional takes the same structure, which r²SCAN+rVV10 in our DFT code relaxed, mostly from a learned potential's proposal. Each element's binding energies are tied to one measured line, so the functionals' agreement on their size shows little, and it's their changes between members that test them. The runs have a frozen core, and on our test molecules r²SCAN's 2p shifts of Al, Si, P and S were on average 6 to 7% larger than all-electron PySCF's, by up to 0.6 eV, and some metals' were off by as large a share or more. A small shift whose initial- and final-state parts nearly cancel can be off by a larger one. A member with unlike atoms of an element gives the sort that its note names. Unless the quantity names an element, that atom can be of another element from one member to the next, as the one that binds comes first. Outside metals each face has its own zero, its vacuum level, so a change of binding energy between faces includes that of their potentials, and spectra wouldn't show it as it stands. Members can differ in their site and coverage, and their own records have the known errors."], "members": [{"member": "SiH4", "note": "2p3/2 of Si in SiH3, bonded to 3 H, and to O of the surface; its sort is unchecked against measurements", "r²SCAN": 107.71, "HSE06": 107.75, "PBEsol": 107.61}, {"member": "SiHCl3", "note": "2p3/2 of Si in Cl3Si, bonded to 3 Cl, and to O of the surface; its sort is unchecked against measurements", "r²SCAN": 109.32, "HSE06": 109.41, "PBEsol": 109.09}, {"member": "SiCl4", "note": "2p3/2 of Si in Cl3Si, bonded to 3 Cl, and to O of the surface; its sort is unchecked against measurements", "r²SCAN": 109.46, "HSE06": 109.53, "PBEsol": 109.2}], "agreement": {"margin": 0.1, "all methods": {"on_each_member's_sign": {"agree": 3, "disagree": 0}, "on_each_pair's_order": {"agree": 3, "disagree": 0}}, "HSE06 against r²SCAN": {"on_each_member's_sign": {"agree": 3, "disagree": 0}, "on_each_pair's_order": {"agree": 3, "disagree": 0}, "mean_difference": 0.0667, "mean_absolute_difference_as_percent_of_the_mean_size": 0.1, "mean_absolute_difference_in_changes_between_members_as_percent_of_their_mean_size": 2.9}, "PBEsol against r²SCAN": {"on_each_member's_sign": {"agree": 3, "disagree": 0}, "on_each_pair's_order": {"agree": 3, "disagree": 0}, "mean_difference": -0.197, "mean_absolute_difference_as_percent_of_the_mean_size": 0.2, "mean_absolute_difference_in_changes_between_members_as_percent_of_their_mean_size": 9.1}}}, {"quantity": "shift of the named atom's line from the free molecule's, in eV", "methods_and_checks": ["Plane-wave PAW DFT in VASP 6.6.1, as the difference of total energies with and without a core hole, corrected on a surface for the hole's periodic images. Each functional takes the same structure, which r²SCAN+rVV10 in our DFT code relaxed, mostly from a learned potential's proposal. Each element's binding energies are tied to one measured line, so the functionals' agreement on their size shows little, and it's their changes between members that test them. The runs have a frozen core, and on our test molecules r²SCAN's 2p shifts of Al, Si, P and S were on average 6 to 7% larger than all-electron PySCF's, by up to 0.6 eV, and some metals' were off by as large a share or more. A small shift whose initial- and final-state parts nearly cancel can be off by a larger one. A member with unlike atoms of an element gives the sort that its note names. Unless the quantity names an element, that atom can be of another element from one member to the next, as the one that binds comes first. Outside metals each face has its own zero, its vacuum level, so a change of binding energy between faces includes that of their potentials, and spectra wouldn't show it as it stands. Members can differ in their site and coverage, and their own records have the known errors."], "members": [{"member": "SiH4", "note": "2p3/2 of Si in SiH3, bonded to 3 H, and to O of the surface; counted from free SiH4's Si bonded to 4 H; its sort is unchecked against measurements", "r²SCAN": 0.61, "HSE06": 0.65, "PBEsol": 0.51}, {"member": "SiHCl3", "note": "2p3/2 of Si in Cl3Si, bonded to 3 Cl, and to O of the surface; counted from free SiHCl3's Si bonded to H and 3 Cl; its sort is unchecked against measurements", "r²SCAN": -0.22, "HSE06": -0.2, "PBEsol": -0.29}, {"member": "SiCl4", "note": "2p3/2 of Si in Cl3Si, bonded to 3 Cl, and to O of the surface; counted from free SiCl4's Si bonded to 4 Cl; its sort is unchecked against measurements", "r²SCAN": -0.74, "HSE06": -0.75, "PBEsol": -0.78}], "agreement": {"margin": 0.1, "all methods": {"on_each_member's_sign": {"agree": 3, "disagree": 0}, "on_each_pair's_order": {"agree": 3, "disagree": 0}}, "HSE06 against r²SCAN": {"on_each_member's_sign": {"agree": 3, "disagree": 0}, "on_each_pair's_order": {"agree": 3, "disagree": 0}, "mean_difference": 0.0167, "mean_absolute_difference_as_percent_of_the_mean_size": 4.5, "mean_absolute_difference_in_changes_between_members_as_percent_of_their_mean_size": 3.7}, "PBEsol against r²SCAN": {"on_each_member's_sign": {"agree": 3, "disagree": 0}, "on_each_pair's_order": {"agree": 3, "disagree": 0}, "mean_difference": -0.07, "mean_absolute_difference_as_percent_of_the_mean_size": 13.4, "mean_absolute_difference_in_changes_between_members_as_percent_of_their_mean_size": 4.4}}}, {"quantity": "shift from the substrate's own line, of a surface atom that the species has changed, in eV", "methods_and_checks": ["Plane-wave PAW DFT in VASP 6.6.1, as the difference of total energies with and without a core hole, corrected on a surface for the hole's periodic images. Each functional takes the same structure, which r²SCAN+rVV10 in our DFT code relaxed, mostly from a learned potential's proposal. Each element's binding energies are tied to one measured line, so the functionals' agreement on their size shows little, and it's their changes between members that test them. The runs have a frozen core, and on our test molecules r²SCAN's 2p shifts of Al, Si, P and S were on average 6 to 7% larger than all-electron PySCF's, by up to 0.6 eV, and some metals' were off by as large a share or more. A small shift whose initial- and final-state parts nearly cancel can be off by a larger one. A member with unlike atoms of an element gives the sort that its note names. Unless the quantity names an element, that atom can be of another element from one member to the next, as the one that binds comes first. Outside metals each face has its own zero, its vacuum level, so a change of binding energy between faces includes that of their potentials, and spectra wouldn't show it as it stands. Members can differ in their site and coverage, and their own records have the known errors."], "members": [{"member": "SiH4", "note": "1s of surface O bonded to Si, and to Si of the species; its sort is unchecked against measurements", "r²SCAN": 0.09, "HSE06": 0.06, "PBEsol": 0.1}, {"member": "SiHCl3", "note": "1s of surface O bonded to Si, and to Si of the species; its sort is unchecked against measurements", "r²SCAN": -0.08, "HSE06": -0.08, "PBEsol": -0.09}, {"member": "SiCl4", "note": "2p3/2 of surface Si bonded to 3 O, and to Cl of the species; its sort is unchecked against measurements", "r²SCAN": 0.32, "HSE06": 0.33, "PBEsol": 0.31}], "agreement": {"margin": 0.1, "all methods": {"on_each_member's_sign": {"agree": 1, "disagree": 0, "too_close_to_tell": 2}, "on_each_pair's_order": {"agree": 3, "disagree": 0}}, "HSE06 against r²SCAN": {"on_each_member's_sign": {"agree": 1, "disagree": 0, "too_close_to_tell": 2}, "on_each_pair's_order": {"agree": 3, "disagree": 0}, "mean_difference": -0.00667, "mean_absolute_difference_as_percent_of_the_mean_size": 8.2, "mean_absolute_difference_in_changes_between_members_as_percent_of_their_mean_size": 10.0}, "PBEsol against r²SCAN": {"on_each_member's_sign": {"agree": 1, "disagree": 0, "too_close_to_tell": 2}, "on_each_pair's_order": {"agree": 3, "disagree": 0}, "mean_difference": -0.00333, "mean_absolute_difference_as_percent_of_the_mean_size": 6.1, "mean_absolute_difference_in_changes_between_members_as_percent_of_their_mean_size": 5.0}}}, {"quantity": "Cl 2p3/2 binding energy from the clean face's vacuum level, in eV", "methods_and_checks": ["Plane-wave PAW DFT in VASP 6.6.1, as the difference of total energies with and without a core hole, corrected on a surface for the hole's periodic images. Each functional takes the same structure, which r²SCAN+rVV10 in our DFT code relaxed, mostly from a learned potential's proposal. Each element's binding energies are tied to one measured line, so the functionals' agreement on their size shows little, and it's their changes between members that test them. The runs have a frozen core, and on our test molecules r²SCAN's 2p shifts of Al, Si, P and S were on average 6 to 7% larger than all-electron PySCF's, by up to 0.6 eV, and some metals' were off by as large a share or more. A small shift whose initial- and final-state parts nearly cancel can be off by a larger one. A member with unlike atoms of an element gives the sort that its note names. Unless the quantity names an element, that atom can be of another element from one member to the next, as the one that binds comes first. Outside metals each face has its own zero, its vacuum level, so a change of binding energy between faces includes that of their potentials, and spectra wouldn't show it as it stands. Members can differ in their site and coverage, and their own records have the known errors."], "members": [{"member": "SiHCl3", "note": "2p3/2 of Cl in Cl3Si, bonded to Si; its sort is unchecked against measurements", "r²SCAN": 206.04, "HSE06": 206.06, "PBEsol": 206.01}, {"member": "SiCl4", "note": "2p3/2 of Cl, bonded to Si of the surface; its sort is unchecked against measurements", "r²SCAN": 205.98, "HSE06": 205.99, "PBEsol": 205.95}], "agreement": {"margin": 0.1, "all methods": {"on_each_member's_sign": {"agree": 2, "disagree": 0}, "on_each_pair's_order": {"agree": 0, "disagree": 0, "too_close_to_tell": 1}}, "HSE06 against r²SCAN": {"on_each_member's_sign": {"agree": 2, "disagree": 0}, "on_each_pair's_order": {"agree": 0, "disagree": 0, "too_close_to_tell": 1}, "mean_difference": 0.015, "mean_absolute_difference_as_percent_of_the_mean_size": 0.0, "mean_absolute_difference_in_changes_between_members_as_percent_of_their_mean_size": null}, "PBEsol against r²SCAN": {"on_each_member's_sign": {"agree": 2, "disagree": 0}, "on_each_pair's_order": {"agree": 0, "disagree": 0, "too_close_to_tell": 1}, "mean_difference": -0.03, "mean_absolute_difference_as_percent_of_the_mean_size": 0.0, "mean_absolute_difference_in_changes_between_members_as_percent_of_their_mean_size": null}}}]}